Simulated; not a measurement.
{"formula": "La0.25Y0.75AgSb2", "space_group": "P4/nmm", "property": "random alloy", "of": {"alloy": "La1-xYxAgSb2", "x": 0.75}, "method": {"name": "r²SCAN+rVV10 on a special quasirandom cell of 64 atoms, at 0 K and without the entropy of mixing", "program": "The DFT code, and icet 4.0 for the arrangement", "known_error": "We have no test on such alloys, and in our tests on eight alloys of two metals, the mixing energy missed the measured or fitted one by 17 meV per atom on average, and by 48 in Cu–Au."}, "notes": ["Neither end member was found to have moments, and the cell was calculated without spin.", "The cell holds only 4 La atoms, so it is a rough stand-in for a random alloy.", "The distances are means over each shared site's 12 nearest atoms."], "values": {"mixing_energy_meV_per_atom": 4.4, "interaction_parameter_eV_per_shared_site": 0.094, "formation_energy_eV_per_atom": -0.751, "density_g_per_cm3": 7.59, "volume_Å3_per_atom": 24.78, "volume_above_vegards_law_percent": 0.1, "mean_nearest_neighbour_distances_Å": {"La–Ag": 3.56, "La–Sb": 3.29, "Y–Ag": 3.56, "Y–Sb": 3.23}}, "structure": {"origin_choice": 2, "cell": {"a": 4.297, "c": 10.738}, "sites": [[{"La": 0.25, "Y": 0.75}, "2c", 0.25, 0.25, 0.2642], ["Ag", "2a", 0.75, 0.25, 0], ["Sb", "2b", 0.75, 0.25, 0.5], ["Sb", "2c", 0.25, 0.25, 0.8221]], "relaxed_in": "r²SCAN+rVV10", "starting_structure": "one between the relaxed LaAgSb2 and YAgSb2, both begun in the structure of LaAgSb2, which is a calculated one from the Materials Project"}, "ground_state": {"method": "r²SCAN+rVV10", "program": "dft", "energy_above_hull_meV_per_atom": 4}, "notes_on_the_results": {"notes": ["The mixing energy takes the end members on their usual meshes, and would be 3.5 meV per atom with them on the cell's own k-points. In our tests on small cells of metals, the k-points left errors of up to 4 meV per atom in the mixing energy.", "The structure is the supercell's average, in LaAgSb2's symmetry, and the atoms lie up to 0.11 Å from its sites. A learned potential took the relaxation's first steps, and DFT finished it.", "The formation energy is relative to double hcp La, hcp Y (ferromagnetic in r²SCAN+rVV10, unlike the real metal; the moments lower that metal by about 40 meV per Y atom), fcc Ag and rhombohedral Sb."]}, "run_times": {"this_property": ["r²SCAN+rVV10 single point, 5 runs (8 atoms): from 9 s (75 k-points, spin-polarised) to 16 s (144 k-points, spin-polarised, light settings) on 4 vCPUs (AMD EPYC), summing to 63 s.", "r²SCAN+rVV10 relaxation, 2 runs (8 atoms): 8 s (196 k-points, 6 steps) and 12 s (384 k-points, 4 steps) on 16 vCPUs (AMD EPYC).", "r²SCAN+rVV10 single point with band energies (8 atoms, 200 k-points, bands at 121 k-points): 8 s on 16 vCPUs (AMD EPYC).", "r²SCAN+rVV10 single point with density of states (8 atoms, 147 k-points, 1,176-point k-mesh for the density of states): 10 s on 16 vCPUs (AMD EPYC).", "r²SCAN+rVV10+SOC single point with density of states (8 atoms, 147 k-points, 1,176-point k-mesh for the density of states): 25 s on 16 vCPUs (AMD EPYC).", "The learned potential PET-MAD, first guess at the structure, which DFT may not use (8 atoms): 12 s on 4 vCPUs (AMD EPYC).", "r²SCAN+rVV10 single point, 7 runs (8 atoms): from 7 s (192 k-points, light settings) to 25 s (512 k-points) on 4 vCPUs (AMD EPYC), summing to 1.7 min.", "r²SCAN+rVV10 single point (64 atoms, 4×4×4 k-mesh): 3.9 min on 16 vCPUs (AMD EPYC).", "r²SCAN+rVV10 relaxation, 2 runs (5 steps): 9 s (8 atoms, 196 k-points) and 3.4 min (64 atoms, 3×3×3 k-mesh) on 16 vCPUs (AMD EPYC).", "r²SCAN+rVV10 single point with band energies, 2 runs (8 atoms, 256 k-points): 9 s (bands at 115 k-points) and 11 s (bands at 379 k-points) on 16 vCPUs (AMD EPYC).", "r²SCAN+rVV10 single point with band energies, 2 runs (8 atoms, 256 k-points): 9 s (bands at 7 k-points) and 11 s (bands at 16 k-points) on 4 vCPUs (AMD EPYC).", "The learned potential PET-MAD, relaxations of the shaken end members, with the choice of their supercell, 2 runs: 29 s (64 atoms) and 47 s (80 atoms) on 4 vCPUs (AMD EPYC).", "HSE06 single point with band energies, 2 runs (8 atoms, bands at 7 k-points): 21 s (72 k-points) and 30 s (147 k-points) on 16 vCPUs (AMD EPYC).", "icet and the learned potential PET-MAD, search for a special quasirandom structure, and its relaxation to start DFT from (64 atoms): 28 s on 4 vCPUs (AMD EPYC).", "Together these used 2.9 vCPU-hours.", "Of these, the runs added for a random alloy's supercell (methods run: r²SCAN+rVV10, a learned potential, HSE06) used 2.8 vCPU-hours.", "A calculation may also rest on runs that weren't added for it.", "Its runs, timed or not, include those on its pure end members."]}}